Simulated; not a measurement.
{"formula": "GeS", "space_group": "Pnma", "property": "relaxed structure and ground state", "method": {"name": "MS2", "program": "VASP 6.6.1", "in_general": "The crystal is relaxed with density functional theory in VASP, a plane-wave PAW code, using MS2, a meta-GGA functional, with spin. DFT starts from a learned potential's guess (PET-MAD or PET-OMat) where that lies near the starting structure, and from the starting structure too where the guess goes far. A few collinear magnetic orders are tried wherever a moment survives, and the relaxation keeps the starting symmetry unless such an order lowers it. All this is at 0 K, for perfectly ordered crystals, without zero-point energy, spin–orbit coupling, a Hubbard U or long-range dispersion forces. VASP gives the energies, forces and stresses, and our own optimiser moves the atoms and the cell, with the stress corrected for the finite cutoff. In our tests, runs on one structure settled in states up to 0.17 eV per atom apart, and volumes were up to 8% too small."}, "values": {"volume_Å3_per_atom": 20.59, "density_g_per_cm3": 4.22, "formation_energy_eV_per_atom": -0.237, "band_gap_eV": 1.24, "least_direct_gap_eV": 1.24, "magnetic_order": "none"}, "structure": {"cell": {"a": 10.452, "b": 3.622, "c": 4.351}, "sites": [["Ge", "4c", 0.1212, 0.25, 0.1238], ["S", "4c", 0.3486, 0.25, 0.9904]], "relaxed_in": "MS2", "starting_structure": "a measured one from the Crystallography Open Database", "before_relaxation": {"space_group": "Pnma", "cell": {"a": 10.47, "b": 3.641, "c": 4.297}, "sites": [["Ge", "4c", 0.122, 0.25, 0.127], ["S", "4c", 0.3491, 0.25, 0.9989]]}}, "measured": ["Measured at an unlisted temperature: a = 10.470 Å, b = 3.641 Å and c = 4.297 Å (Bissert and Hesse, Acta Crystallographica B 34, 1322, 1978; COD 2107064). The relaxed volume is 0.6% larger. In the measured cell, the relaxed fractional coordinates put every atom within 0.04 Å of its measured place."], "notes_on_the_results": {"notes": ["Relaxed GeS: space group Pnma, 8 atoms in the primitive cell, 20.59 Å³ per atom, 4.22 g/cm³", "Neighbours: Ge has 3 S (2 at 2.43 and 1 at 2.45 Å) [GeS₃ trigonal pyramid]. S has 3 Ge (2 at 2.43 and 1 at 2.45 Å). The shortest Ge–Ge distance is 3.30 Å.", "The strongest bonds, judged by their lengths, form layers, and the shortest contact between those is Ge–Ge at 3.30 Å.", "Formation energy: −0.237 eV per atom, from Ge (space group Fd-3m) and orthorhombic S₈ (space group Fddd).", "Magnetism: no moments survive from a start with parallel spins.", "Band gap (MS2): 1.24 eV, direct, at Γ."]}, "run_times": {"this_calculation": ["VASP, MS2 single point (8 atoms, 24 k-points, spin-polarised, light settings): 2.5 min on 4 vCPUs (AMD EPYC).", "The learned potential PET-OMat, finite-difference Hessian to precondition DFT's relaxation, 2 runs (8 atoms): 8 s each on 4 vCPUs (AMD EPYC).", "VASP, MS2 relaxation, 2 runs (8 atoms): 8.3 min (120 k-points, 5 steps) and 8.7 min (24 k-points, 9 steps) on 16 vCPUs (AMD EPYC).", "VASP, MS2 single point with band energies (8 atoms, 60 k-points, bands at 121 k-points): 4.2 min on 16 vCPUs (AMD EPYC).", "Together these used 5.8 vCPU-hours."]}}